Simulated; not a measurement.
{"formula": "Cu2TiTe3", "space_group": "C2/m", "property": "core-level shift in X-ray photoemission", "of": {"line": "Ti 2p", "reference": "titanium, in space group 194"}, "method": {"name": "r²SCAN without spin–orbit coupling, with a core electron lifted to the Fermi level on one atom in a supercell of 72 atoms, and the valence electrons relaxed (ΔSCF). Our own script subtracts the reference crystal's result", "program": "VASP 6.6.1", "known_error": "In our tests on 43 lines of metals it missed the measured shifts by 0.3 eV on average, and Pd's and Pt's in intermetallics were about 0.6 too high."}, "notes": ["A positive shift is a higher binding energy than the reference's. The initial-state part is from the level's depth in the ground state, and the screening part is positive where the hole is screened less well than in the reference. Satellites, vibrations and surfaces are left out.", "The level's depth is from the crystal's own cell, and the screening part from two runs of the supercell with the same settings, with the hole and without. There the hole's atom is a species of its own, and the others may have softer PAW files.", "The reference was calculated at its measured structure.", "The remaining notes are on the crystal's structure and ground state.", "r²SCAN puts Cu's and Ag's filled d levels too high, so such a compound's gap is typically 0.6 to 1.1 eV too narrow, and can close."], "structure": {"cell": {"a": 19.987, "b": 4.003, "c": 7.179, "beta": 97.69}, "sites": [["Cu", "4i", 0.0456, 0, 0.1521], ["Cu", "4i", 0.2852, 0, 0.575], ["Ti", "4i", 0.3537, 0, 0.9393], ["Te", "4i", 0.0859, 0, 0.8317], ["Te", "4i", 0.2481, 0, 0.2117], ["Te", "4i", 0.4158, 0, 0.6369]], "relaxed_in": "r²SCAN", "starting_structure": "a measured one from the Crystallography Open Database"}, "values": {"binding_energy_from_the_fermi_level_eV": 454.78, "binding_energy_shift_eV": 0.98, "initial_state_part_eV": 1.14, "screening_part_eV": -0.16, "counted_from": "the Fermi level", "reference_counted_from": "the Fermi level"}, "ground_state": {"method": "r²SCAN", "program": "our DFT code", "energy_above_hull_meV_per_atom": 0, "magnetic_order": "none"}, "notes_on_the_results": {"notes": ["The remaining notes are on the crystal's structure and ground state.", "Spin–orbit coupling takes the ground state's density of states at the Fermi level from 0.03 to 0.06 per eV per atom."]}, "run_times": {"this_property": ["VASP, r²SCAN ground state with its core levels, 2 runs: 37 s (2 atoms, 6,776 k-points) and 7.6 min (12 atoms, 360 k-points) on 16 vCPUs (AMD EPYC).", "VASP, r²SCAN ΔSCF core-level binding energy from a ground state and a core-hole run, 2 runs: 8.3 min (36 atoms, 4×4×4 k-mesh) and 52 min (72 atoms, 16 k-points) on 16 vCPUs (AMD EPYC).", "Together these used 18 vCPU-hours.", "Its runs, timed or not, include those on its reference."]}}